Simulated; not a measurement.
{"step": "(CH3)3CNH2* → (CH3)3CNH* + H*", "covered_by": "Cl*, 9 in the cell, or 8.0 a nm²", "face": "Mo(110)", "about": "Part of a network of reactions for the thermal atomic layer deposition of Mo on itself. The slab was cut from the crystal at rev-vdW-DF2's lattice (a = 3.149 Å), and is 6.7 Å thick, with its lowest 50% of atoms held. In rev-vdW-DF2's tests of this slab with Cl, CO and an adatom, a finer k-mesh than the energies' moved an energy of adsorption by up to 0.03 eV (1.5%), a wider cell (where the site was the same) by 0.02 eV (0.8%), and more held layers by 0.02 eV (0.9%), where the percentages are of those energies' mean size. ", "method": "Plane-wave PAW DFT in our DFT code. rev-vdW-DF2 made the structures and vibrations, from starts that learned potentials proposed, and r²SCAN+rVV10, optB88-vdW and RPBE are single points on those structures. optB88-vdW is close kin to rev-vdW-DF2, so their agreement shows little. RPBE has no dispersion, so it binds large fragments too weakly, to the slab and to each other. A star marks what is adsorbed. Energies are electronic, with no zero-point energy unless they say so. PET-MAD ran with D3 dispersion. The slab is Mo64, with its lowest 32 atoms held, in a cell of 1.12 nm² by 25 Å, with a dipole correction. Its k-mesh is 2×2 shifted for structures and 3×3 for energies, which are extrapolated from a Gaussian smearing of 0.2 eV. Each energy had a search for lower electronic states. rev-vdW-DF2's also tested for a magnet, and the other methods have spin only where it found one. In a bond or a structure the slab's atoms are marked (s) and the layer's (l), and z is from the slab's highest atom under the layer alone. Atoms count as bonded within 1.22 times the sum of their covalent radii plus 0.1 Å, and hollows of different stacking aren't told apart. Wavenumbers are with the slab held still, so by the reduced mass the stretch of a bond to one of its atoms is too low, by up to about half where that atom is much the lighter. The layer is held still too, so the stretch of a heavy atom's bond to one of its light atoms can be several times too low. The layer's copies are spectators, and whatever the equation names is added to them. Every structure has that same count, which stay whole on the slab but are arranged anew, and its energy is taken against the layer alone, as its own search arranged it, which needn't be the lowest way. What is added can squeeze the spectators into the rest of a small cell, which can cost more than on a wide face at this coverage. Only a metal atom that is added, bare or in a complex, may bond to spectators, and not if one of its ligands is their like. Any other bond to one counts as another species, and so as another step. Whether such a layer would form, or last at a process's temperature, isn't tested here. Each reactant and product is at its lowest found, in a cell of its own with the whole layer.", "the_layer_alone_in_rev-vdW-DF2": {"copies_by_their_bonds": {"Cl to 3 Mo": 8, "Cl to 4 Mo": 1}}, "search": "The learned potential PET-MAD began 18 scans and 40 guesses with the bonds half made, tried tops in 112 further arrangements of the spectators, and refined the lowest. DFT tried 3 of its lowest paths, and a lower one may exist. Moves between sites, of the spectators too, are taken to be faster than the step.", "known_errors": ["Against 15 barriers of small molecules on Ru, Rh, Ir and NiAl, derived from measurements (three are those of functionals that match molecular beams, one of them RPBE), the mean absolute error was 0.41 eV (46% of the mean size) in rev-vdW-DF2, 0.50 (55%) in r²SCAN+rVV10, 0.35 (39%) in optB88-vdW and 0.16 (18%) in RPBE. On average rev-vdW-DF2 put the 7 from the gas 0.56 eV (77%) too low, the 5 splittings on the surface 0.29 eV (31%) too low and the 3 recombinations 0.28 eV (22%) too high. In rev-vdW-DF2, 29 differences between them of over 0.2 eV (0.87 on average) were 58% off, and 86% had the right sign. So rev-vdW-DF2 missed our pass mark (0.2 eV and 25%, with differences under 50% off and 85% right in sign). RPBE met it. Trends between faces are barely tested. No measured case had a halogen, a precursor or a large ligand, or was on Mo or a silicide.", "That check is of clean faces. Among spectators only two values were checked, water's binding among O on Ru and CO's barrier to burning among O on Rh (with 0.44 of a layer, against the measured 0.5), and the mean absolute error was 0.18 eV (20% of the mean size) in rev-vdW-DF2, 0.33 (37%) in r²SCAN+rVV10, 0.18 (21%) in optB88-vdW and 0.27 (30%) in RPBE. These are too few for a pass.", "A lower arrangement may exist. A fragment that is no step's reactant has seldom had such a start.", "Of 161 random states and tops on covered faces, a search twice as long from another seed found one lower by over 0.1 eV for 29 (18%), by 1.12 eV at most, and only a higher one for 25. It found one for 1 of the 2 that had none.", "In 14 random cases with no spin in the narrower cells, VASP's r²SCAN+rVV10 gave the saddles' heights over their two ends within 0.008 eV of this program's on average (1.0% of their mean size), and 0.04 eV at worst."], "outcome": "The top is a saddle that was converged on DFT's forces, with a negative curvature along its mode. DFT relaxations from its two sides gave the structures before and after it. Those could stop at 0.05 eV/Å, so either may be a shelf and no true minimum.", "top_above_the_reactants_eV": {"covered": {"rev-vdW-DF2": 1.16, "r²SCAN+rVV10": 1.08, "optB88-vdW": 1.27, "RPBE": 1.58, "range": "0.50 eV, 39% of their mean size (0.19 eV without RPBE)"}, "clean": {"rev-vdW-DF2": 0.67, "r²SCAN+rVV10": 0.68, "optB88-vdW": 0.75, "RPBE": 0.92}}, "top_above_the_free_molecule_eV": {"covered": {"rev-vdW-DF2": 0.79, "r²SCAN+rVV10": 0.71, "optB88-vdW": 0.79, "RPBE": 2.6, "range": "1.89 eV, 155% of their mean size (0.08 eV without RPBE)", "signs": "agree"}, "clean": {"rev-vdW-DF2": -0.67, "r²SCAN+rVV10": -0.81, "optB88-vdW": -0.65, "RPBE": 0.56}}, "rise_of_the_top_from_the_clean_face_eV": {"rev-vdW-DF2": 1.46, "r²SCAN+rVV10": 1.52, "optB88-vdW": 1.44, "RPBE": 2.05, "range": "0.61 eV, 38% of their mean size (0.08 eV without RPBE)", "signs": "agree"}, "rates": {"about": "By transition-state theory, at kT/h over the highest in free energy of the top and the two sides, with no tunnelling, diffusion or count of equivalent paths. Where two fragments meet, a constant is per site, and is to be multiplied by both coverages. The adsorbate's atoms vibrate harmonically on a rigid slab, with imaginary modes and those under 50 cm⁻¹ raised to that, which understates the entropy of what is loosely bound. They leave out the layer's own vibrations and the entropy of its arrangements. The products apart have no energy here, so no rise to them is counted.", "°C": [200, 300, 400], "forward": {"rev-vdW-DF2_zero_point_change_to_the_top_eV": -0.19, "rev-vdW-DF2_prefactor_over_the_top_at_300_°C_per_s": "2.2e+12", "log10_rate_constant_per_s": {"rev-vdW-DF2": [2.0, 3.8, 5.1], "r²SCAN+rVV10": [2.8, 4.5, 5.7], "optB88-vdW": [0.8, 2.8, 4.3], "RPBE": [-2.6, 0.1, 1.9], "range": [5.4, 4.4, 3.8], "range_without_RPBE": [2.0, 1.7, 1.4]}}, "from_the_gas": {"about": "Of an ideal gas that is trapped at every collision, and then either leaves or takes this step, on 15 sites a nm². It assumes a free way to where the path begins, which may be a ready hole in the layer, so the real chance may be orders of magnitude lower.", "collisions_per_site_and_s_at_10_Pa": [9400.0, 8600.0, 7900.0], "log10_chance_per_collision_if_the_way_in_is_free": {"rev-vdW-DF2": [-12.6, -11.2, -10.2], "r²SCAN+rVV10": [-11.7, -10.5, -9.6], "optB88-vdW": [-12.6, -11.2, -10.1], "RPBE": [-31.9, -27.2, -23.8], "range": [20.2, 16.7, 14.2], "range_without_RPBE": [0.9, 0.7, 0.6]}}}, "in_rev-vdW-DF2": {"apart": {"(CH3)3CNH2*": "N to 1 Mo", "H*": "H to 3 Mo"}, "along_the_path": {"before": {"eV_against_the_top_on_the_structures_mesh": -0.96, "parting_N14–H15_Å": 1.03, "bonded": "N to 1 Mo"}, "top": {"eV_against_the_top_on_the_structures_mesh": 0.0, "parting_N14–H15_Å": 1.37, "bonded": "N to 2 Mo; H to 1 Mo"}, "after": {"eV_against_the_top_on_the_structures_mesh": -1.04, "parting_N14–H15_Å": 2.23, "bonded": "N to 2 Mo; H to 3 Mo"}}, "at_the_top": {"bonds_to_the_slab_Å": {"N14–Mo(s)": [2.32, 2.34], "H15–Mo(s)": [1.92]}, "own_bonds_Å": {"C1–C5": 1.53, "C5–C6": 1.53, "C5–C10": 1.52, "C5–N14": 1.53}, "bader_charge_e": -0.29, "bader_charges_e": {"C1": 0.02, "C5": 0.29, "C6": 0.01, "C10": 0.01, "N14": -1.03}, "work_function_eV": {"the_layer_alone": 4.59, "with_it": 4.07}, "wavenumbers_cm-1": "1290i 69 87 127 160 192 197 215 271 286 365 373 450 469 512 585 725 823 900 913 931 998 1013 1080 1156 1192 1216 1336 1346 1348 1376 1413 1422 1426 1442 1445 1456 1476 2933 2945 2955 2996 3010 3013 3020 3035 3038 3271", "to_the_nearest_spectators_Å": ["H16–Cl(l) 2.51", "H11–Cl(l) 2.59", "H12–Cl(l) 2.67"], "structure_Å": "C1 0.00 0.00 3.42; H2 -0.16 -1.08 3.49; H3 0.36 0.36 4.39; H4 0.78 0.18 2.67; C5 -1.29 0.74 3.05; C6 -2.41 0.36 4.03; H7 -2.14 0.66 5.05; H8 -2.58 -0.73 4.04; H9 -3.35 0.86 3.76; C10 -1.07 2.25 3.10; H11 -2.02 2.80 3.01; H12 -0.41 2.58 2.29; H13 -0.60 2.52 4.06; N14 -1.76 0.30 1.66; H15 -2.87 0.91 1.15; H16 -2.41 -0.48 1.87; Mo(s) -0.84 -0.96 -0.09; Mo(s) -1.80 1.47 -0.34; Cl(l) -1.27 -2.70 1.68; Cl(l) -4.19 3.22 1.66; Cl(l) 2.17 2.32 1.65"}}, "notes": ["In RPBE the reactant lies above the free molecule at this structure, so barriers and rates from that state mean little there."], "run_times": ["a search for a fragment's layers with the learned potential PET-MAD (80 atoms): 1,005 s on 16 vCPUs (AMD EPYC).", "anneals by molecular dynamics, and relaxations with a learned potential, and not DFT (73 atoms): 76 s on one shared H100.", "relaxations with a learned potential, and not DFT (73 atoms): 2 s on one shared H100.", "rev-vdW-DF2 relaxation of a slab in our DFT code, 5 runs (73 atoms): 45 to 73 s each on 16 vCPUs (AMD EPYC).", "rev-vdW-DF2 single point on a slab in our DFT code, with a search for lower electronic states, 4 runs (73 to 89 atoms): 20 to 557 s each on 16 vCPUs (AMD EPYC, Intel Xeon).", "a search for a fragment's poses with the learned potential PET-MAD (80 atoms): 191 s on 16 vCPUs (AMD EPYC).", "a search for a step's saddles with the learned potential PET-MAD, 2 runs (80 to 89 atoms): 655 to 829 s each on 16 vCPUs (AMD EPYC, Intel Xeon).", "a search for a fragment's poses among spectators with the learned potential PET-MAD (89 atoms): 360 s on 16 vCPUs (Intel Xeon).", "rev-vdW-DF2 search for a saddle and its ends in our DFT code, with the learned potential PET-MAD choosing the steps (89 atoms): 2,970 s on 16 vCPUs (AMD EPYC).", "r²SCAN+rVV10 single point on a slab in our DFT code, with a search for lower electronic states, 2 runs (73 to 89 atoms): 122 to 758 s each on 16 vCPUs (AMD EPYC, Intel Xeon).", "optB88-vdW single point on a slab in our DFT code, with a search for lower electronic states, 2 runs (73 to 89 atoms): 48 to 91 s each on 16 vCPUs (AMD EPYC, Intel Xeon).", "RPBE single point on a slab in our DFT code, with a search for lower electronic states, 2 runs (73 to 89 atoms): 36 to 104 s each on 16 vCPUs (AMD EPYC, Intel Xeon).", "rev-vdW-DF2 force constants of an adsorbate by finite differences in our DFT code, 3 runs (89 atoms): 646 to 1,542 s each on 16 vCPUs (Intel Xeon)."]}